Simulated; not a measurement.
{"formula": "Sc5Al", "space_group": "Cmmm", "property": "surface energy and work function", "of": {"face": "(1 1 0)", "termination": "half a plane of Sc, with Sc at 0.68 Å and Sc at 1.43 Å beneath it as cut"}, "method": {"name": "r²SCAN on a slab", "program": "dft", "known_error": "In our r²SCAN tests on four faces of Fe and Ni, work functions were 0.25 to 1.0 eV too low, and Fe's mean surface energy matched measurement; other magnets' are untested."}, "notes": ["The slab was started in the crystal's magnetic order, and no other was tried at the face.", "The surface stress is rough: in our test on one face of a metal, it went from 0.8 to 1.9 N/m with the mesh and the thickness.", "The moments are sizes, for each element's outermost atoms, however deep those lie. Each is within a sphere whose radius is about 0.4 of its atom's shortest bond, so a change in that bond at the face changes the value by that alone.", "The cut leaves half of one plane on each side, and a face that ends in a whole plane can have very different values.", "The cut breaks 30.9 Sc–Sc (3.08 to 3.39 Å) and 12.4 Sc–Al (3.13 to 3.19 Å) bonds per nm², for the two new faces together.", "The slab is bare and stoichiometric. A learned potential (PET-OMat) chose its cut and starting positions, from which r²SCAN relaxed it. A reconstruction may have been missed, and no other thickness was tried."], "caution": "The crystal's structure or ground state is in some doubt; see the notes after the results.", "structure": {"cell": {"a": 4.49, "b": 13.814, "c": 4.45}, "sites": [["Sc", "2a", 0, 0, 0], ["Sc", "4i", 0, 0.3353, 0], ["Sc", "4j", 0, 0.1583, 0.5], ["Al", "2c", 0.5, 0, 0.5]], "relaxed_in": "r²SCAN", "starting_structure": "a calculated one from the Alexandria database", "slab": {"atoms": 72, "thickness_A": 12.8, "surface_cell": {"a": 8.9, "b": 14.53, "gamma": 90.0}}}, "values": {"surface_energy_J_per_m2": 1.43, "work_function_eV": 3.1, "tensile_surface_stress_averaged_over_directions_N_per_m": 1.8, "outer_atoms_move_out_from_slab_middle_A": {"Sc": -0.13}, "moment_within_spheres_of_topmost_atoms_μB": {"Sc": 0.41}, "their_moment_within_spheres_in_the_crystal_μB": {"Sc": 0.26}}, "ground_state": {"method": "r²SCAN", "program": "dft", "energy_above_hull_meV_per_atom": 56, "magnetic_order": "antiferromagnetic"}, "notes_on_the_results": {"notes": ["Another cut of this face gives 1.45 J/m², as the mean of its two sides.", "The remaining notes are on the crystal's structure and ground state.", "DFT often gives a metal weak moments that the real one lacks, so this one's may not be real.", "In its magnetic order, a distortion shifts atoms by up to 0.03 Å, which is averaged out in the structure that is given."]}, "run_times": {"this_property": ["The learned potential PET-OMat, first guess at the structure, which DFT may not use (12 atoms): 10 s on 4 vCPUs (AMD EPYC).", "The learned potential PET-OMat, screening and relaxations of candidate slabs, 3 runs (at most 96 atoms): from 43 s (1 face) to 3.1 min (13 faces) on 16 vCPUs, summing to 4.8 min.", "r²SCAN relaxation in a fixed cell, 6 runs (spin-polarised, cell with vacuum): from 69 s to 9.5 min (both of those: 24 atoms, 45 k-points, 5 steps) on 16 vCPUs, summing to 27 min.", "r²SCAN single point, 10 runs (spin-polarised): from 65 s (12 atoms, 832 k-points) to 13 min (72 atoms, 28 k-points, cell with vacuum) on 16 vCPUs, summing to 42 min.", "Together these used 20 vCPU-hours.", "These runs were for 6 cuts of its faces together."]}}